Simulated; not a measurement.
{"formula": "BaIn2As2O7", "space_group": "R32", "property": "refractive index and optical absorption", "method": {"name": "r²SCAN by independent particles, moved to HSE06's gap, without excitons, local fields, phonons or spin–orbit coupling", "program": "dft", "known_error": "In our tests on 54 crystals with direct gaps over 1.2 eV, it missed the refractive index measured below the gap by 3% on average, while Abbe numbers were about a quarter too high, and absorption near the edge was often only half the measured."}, "notes": ["The remaining notes are on the crystal's structure and ground state.", "The gap in r²SCAN is typically 20 to 30% too narrow, by our tests."], "structure": {"cell": {"a": 5.569, "c": 26.975}, "sites": [["Ba", "3a", 0, 0, 0], ["In", "6c", 0, 0, 0.4275], ["As", "6c", 0, 0, 0.2388], ["O", "3b", 0, 0, 0.5], ["O", "18f", 0.0423, 0.2964, 0.2716]], "relaxed_in": "r²SCAN", "starting_structure": "a calculated one from the Open Quantum Materials Database"}, "values": {"refractive_index_at_long_wavelengths": 1.75, "electronic_permittivity": 3.06, "refractive_index_at_589_nm": 1.79, "refractive_index_at_589_nm_by_polarisation": {"across c": 1.81, "along c": 1.75}, "birefringence_at_long_wavelengths": 0.052, "birefringence_at_589_nm": 0.06, "abbe_number": 27, "onset_of_direct_absorption_at_1_per_μm_eV": 4.52, "onset_above_band_gap_eV": 0.17, "onset_of_direct_absorption_at_10_per_μm_eV": 4.58, "direct_absorption_at_589_nm_per_μm": 0, "efficiency_of_an_ideal_solar_cell_0.5_μm_thick_by_direct_absorption_percent": 0.0}, "ground_state": {"method": "r²SCAN", "program": "dft", "energy_above_hull_meV_per_atom": 138, "magnetic_order": "none"}, "notes_on_the_results": {"notes": ["Every transition is moved up by 0.87 eV, which makes the least direct gap 4.35 eV, as in HSE06. That is also its band gap.", "The transition across r²SCAN's least direct gap, at Γ, is weak: its Kane energy 2|p|²/m is 0.29 eV, as a mean over polarisations (0.00 across c and 0.87 along c). The first transition at that point whose mean Kane energy is 1 eV or more lies 1.47 eV higher.", "Some polarisation reaches 1 per μm at 4.37 eV, and at 4.55 eV all of them do, a spread of 0.17 eV. By axis, it is first reached at 4.55 eV across c and 4.37 eV along c.", "Up to 11 eV, the mean ε₂, smoothed by 0.1 eV, has 5 peaks, of which the lowest in energy and the most prominent are 2.1 at 4.7 eV, 3.5 at 6.1 eV, 3.6 at 6.8 eV and 2.6 at 8.8 eV.", "The onsets share the error of HSE06's gap. In our tests on crystals other than halides to which it gave 4 to 6 eV, HSE06 missed 14 measured band gaps by 0.4 eV on average, nearly always too narrow, and 28 edges of absorption by as much, either way."]}, "run_times": {"this_property": ["HSE06 single point with band energies (12 atoms, 25 k-points, bands at 5 k-points): 21 s on 16 vCPUs (AMD EPYC).", "r²SCAN single point with independent-particle optics (12 atoms, 108 k-points, 106 bands, k·p interpolation between the k-points): 47 s on 4 vCPUs (AMD EPYC).", "r²SCAN single point with independent-particle optics (12 atoms, 108 k-points, 1 k-point for the optics, 28 empty bands): 19 s on 4 vCPUs (AMD EPYC).", "Together these used 10 vCPU-minutes."]}}